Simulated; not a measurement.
{"formula": "Ca3Ir4Si4", "space_group": "Immm", "property": "relaxed structure and formation energy", "method": {"name": "r²SCAN", "program": "our DFT code", "known_error": "On alloys and other crystals with few anions or none in our tests, it missed measured formation enthalpies by 0.05 eV per atom and volumes by 1.5% on average. Its competing phases and elements may have used any of our builds. Put on one zero, their energies agreed within 0.13 meV per atom in nine of ten, but about one magnetic run in fifty ended in another state."}, "notes": ["A learned potential took the relaxation's first steps, and DFT finished it. No distortion of lower symmetry was looked for, except any that an order of spins or orbitals brings, so the crystal may be unstable against one.", "The values with spin–orbit coupling rest on a further run, with no atom moved. All the others leave it out. In our tests on six compounds, our DFT code and VASP differed by 0.01 eV per atom on average in the coupling's effect on the formation energy.", "The hull is built from a list of measured and predicted phases of these elements, in the same method. Most of those were relaxed by a learned potential and then loosely by DFT, which in a few left the potential's cell as it was.", "In our tests the cohesive energies of 22 transition metals missed by 0.4 eV per atom on average, and a compound carries its elements' errors in proportion.", "The states at the Fermi level are averaged over about 0.1 eV.", "A label such as Ca1 counts that element's sites, in the structure's order.", "The formation energy is relative to fcc Ca, fcc Ir and diamond Si."], "values": {"formation_energy_eV_per_atom": -0.894, "energy_above_hull_meV_per_atom": 75, "cohesive_energy_eV_per_atom": 5.75, "band_gap_eV": 0.0, "states_at_fermi_level_per_eV_per_atom": 0.36, "unenhanced_sommerfeld_coefficient_mJ_per_K2_per_mol_of_atoms": 0.85, "density_g_per_cm3": 8.17, "volume_Å3_per_atom": 18.5, "magnetic_order": "none", "formation_energy_with_spin_orbit_eV_per_atom": -0.875, "band_gap_with_spin_orbit_eV": 0.0, "states_at_fermi_level_with_spin_orbit_per_eV_per_atom": 0.36, "dimensions_of_bonding": 3, "is_polar": false, "nearest_neighbours_Å": {"Ir–Si": 2.33, "Ca–Ir": 3.09, "Ca–Si": 3.12}, "neighbours": {"Ca1": "8 Si at 3.14 Å and 4 Ir at 3.21 Å", "Ca2": "8 Ir (4 at 3.09, 2 at 3.23 and 2 at 3.33 Å) and 6 Si (2 at 3.12 and 4 at 3.18 Å)", "Ir1": "4 Si (2 at 2.37 and 2 at 2.44 Å), 4 Ir at 2.90 Å and 4 Ca (2 at 3.23 and 2 at 3.33 Å)", "Ir2": "3 Si (2 at 2.33 and 1 at 2.39 Å) and 6 Ca (4 at 3.09 and 2 at 3.21 Å)", "Si1": "2 Ir at 2.33 Å, 1 Si at 2.41 Å and 6 Ca (2 at 3.12 and 4 at 3.14 Å)", "Si2": "5 Ir (2 at 2.37, 1 at 2.39 and 2 at 2.44 Å) and 4 Ca at 3.18 Å"}, "shortest_distances_of_other_pairs_Å": {"Ca–Ca": 3.98}, "lowest_mixture_of_other_formulas": [{"formula": "CaIr2Si2", "space_group": "I4/mmm", "share_of_atoms": 0.682, "formation_energy_eV_per_atom": -1.022, "structure_is_by_analogy": true}, {"formula": "Ca3Ir2Si2", "space_group": "Pbcm", "share_of_atoms": 0.318, "formation_energy_eV_per_atom": -0.819, "structure_is_from": "Alexandria"}], "energy_above_that_mixture_meV_per_atom": 63}, "measured": ["Measured on Ca3Si4Ir4 (I-43m): volume 18.55 Å³/atom (diffraction)."], "structure": {"cell": {"a": 3.982, "b": 4.212, "c": 24.267}, "sites": [["Ca", "2a", 0, 0, 0], ["Ca", "4j", 0.5, 0, 0.1445], ["Ir", "4i", 0, 0, 0.2491], ["Ir", "4j", 0.5, 0, 0.4003], ["Si", "4i", 0, 0, 0.4503], ["Si", "4j", 0.5, 0, 0.3017]], "relaxed_in": "r²SCAN", "before_relaxation": {"source": "a calculated one from the Alexandria database", "space_group": "Immm", "cell": {"a": 3.999, "b": 4.231, "c": 24.469}, "sites": [["Ca", "2a", 0, 0, 0], ["Ca", "4j", 0.5, 0, 0.1442], ["Ir", "4i", 0, 0, 0.2491], ["Ir", "4j", 0.5, 0, 0.4003], ["Si", "4i", 0, 0, 0.451], ["Si", "4j", 0.5, 0, 0.3021]]}}, "notes_on_the_results": {"notes": ["The crystal lies 75 meV per atom above another structure of this formula, a measured one (COD 1532208) in space group I-43m. That structure has a formation energy of −0.969 eV per atom and 18.6 Å³ per atom, and is listed with 11 atoms in its primitive cell. On its own mesh of k-points, that structure's gap is zero in r²SCAN.", "No lower state came from starting with parallel or opposed spins."]}, "run_times": {"relaxation_and_ground_state": ["The learned potential PET-MAD, first guess at the structure, which DFT may not use (11 atoms): 11 s on 4 vCPUs (AMD EPYC).", "Our DFT code, r²SCAN single point, 6 runs (11 atoms): from 8 s (200 k-points, light settings) to 39 s (200 k-points, spin-polarised, light settings) on 4 vCPUs (AMD EPYC), summing to 2.0 min.", "Our DFT code, r²SCAN single point, 5 runs: from 7 s (11 atoms, 560 k-points) to 30 s (22 atoms, 100 k-points, spin-polarised, light settings) on 16 vCPUs, summing to 91 s.", "Our DFT code, r²SCAN relaxation, 2 runs (11 atoms): 7 s (200 k-points, 6 steps) and 16 s (560 k-points, 5 steps) on 16 vCPUs (AMD EPYC).", "Our DFT code, r²SCAN single point with band energies (11 atoms, 240 k-points, bands at 206 k-points): 35 s on 16 vCPUs (Intel Xeon).", "Our DFT code, r²SCAN single point with density of states (11 atoms, 128 k-points, 1,024-point k-mesh for the density of states): 11 s on 16 vCPUs (AMD EPYC).", "Our DFT code, r²SCAN+SOC single point with density of states (11 atoms, 128 k-points, 1,024-point k-mesh for the density of states): 34 s on 16 vCPUs (AMD EPYC).", "Together these used 61 vCPU-minutes."]}}